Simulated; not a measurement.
{"formula": "NaInSnS4", "space_group": "I-4", "property": "point defect", "of": {"defect": "Mg on In's site"}, "method": {"name": "r²SCAN+rVV10 supercell at one k-point, searched from several starting structures in PBEsol, corrected for its size, and set against HSE06's band edges", "program": "VASP 6.6.1, with our DFT code for the band edges and the permittivity, and pydefect 0.10.1 for the correction", "known_error": "Twenty-four acceptors' levels were 0.26 eV from measured ones on average, and mostly too deep; formation energies were 0.5 eV off for Schottky and Frenkel pairs, nearly all in halides, and a like calculation of neutral oxygen vacancies was 0.8 eV off."}, "notes": ["Charges from +1 to −1 were calculated, in a supercell of 56 atoms whose images lie 12.8 Å apart. There, at one mean-value k-point, away from Γ, VASP relaxed eight defect structures with PBEsol, and then, with r²SCAN+rVV10, the best at each charge that the defect held. A relaxation stops, often at its first step in the second functional, once it is predicted to gain under 4 meV more in the first or 8 meV in the second, and that gain is counted. One that runs out of steps may have up to 50 meV left. The size correction (after Kumagai and Oba) uses a static permittivity of 7.5 to 9.8 by axis.", "Only the nearest neighbours are listed, so longer bonds may be left out.", "The remaining notes are on the crystal's structure and ground state.", "The gap in r²SCAN+rVV10 is typically 20 to 30% too narrow, by our tests."], "caution": "Some of these results are doubtful; see the notes after them.", "structure": {"cell": {"a": 6.399, "c": 8.996}, "sites": [["Na", "2a", 0, 0, 0], ["In", "2c", 0, 0.5, 0.25], ["Sn", "2b", 0, 0, 0.5], ["S", "8g", 0.2242, 0.2227, 0.3563]], "relaxed_in": "r²SCAN+rVV10", "starting_structure": "a calculated one from the Alexandria database"}, "values": {"stable_charges": null, "transition_levels": null, "formation_energy_with_fermi_level_at_valence_band_top_eV": null, "formation_energy_with_fermi_level_in_mid_gap_eV": null}, "ground_state": {"method": "r²SCAN+rVV10", "program": "our DFT code", "energy_above_hull_meV_per_atom": 81, "magnetic_order": "none"}, "notes_on_the_results": {"notes": ["The band edges are HSE06's, by our DFT code, 3.2 eV apart. Aligned by the mean electrostatic potential, HSE06's valence-band top lies 0.39 eV below r²SCAN+rVV10's, and its conduction-band bottom 0.19 eV above r²SCAN+rVV10's, whose gap is 2.60 eV with the supercell's settings. These values leave out spin–orbit coupling, which hardly changes the ground state's gap. Unless it is said below, a deep level stays put while those edges move, so its depth changes by that edge's shift.", "The defect's levels aren't settled, since at a charge of +1 the whole cell rearranged. Started from the same rearrangement, the perfect supercell gains nothing that matters in PBEsol, so the rearrangement is the defect's own, and reaches too far for this cell.", "The study goes on without counting those runs of the defect, so none of the numbers below is settled. That leaves no calculated state at a charge of +1, though one there may be stable. It may lie far lower, so any formation energy below may be far too high, and any charge beyond those that were calculated is a guess. As the Fermi level rises through the gap, the defect's charge goes from 0 to −1. (0/−1) lies 0.82 eV above the valence-band top and 2.36 eV below the conduction-band bottom: its hole traps itself on a single S (one with 1 Mg, 2 Na and 1 Sn neighbours). That comes from the closed shell's own orbital, counted from the band edge, which avoids the self-interaction that spreads such a carrier. This level moves with that edge, so HSE06's shift is no part of its depth.", "At a charge of −1, it has 4 S at 2.41 Å, where In had 4 S at 2.47 Å. At a charge of 0 the defect has the trapped hole. 78% of its orbital is on one S. The S's bond to Sn, of 2.36 Å, lengthens by 0.10 Å, its bond to Mg, of 2.42 Å, lengthens by 0.11 Å, and its 2 bonds to Na, of 2.78 to 3.15 Å, lengthen by between 0.04 and 1.30 Å. The S moves 0.74 Å relative to those neighbours.", "Formation energy, not settled: 0.48 eV with the Fermi level in mid-gap (1.24 eV at the valence-band top and −1.11 eV at the conduction-band bottom), under the conditions of growth that favour the defect most, with chemical potentials, counted from the elements at 0 K, of −3.41 eV for Mg and −2.07 eV for In, in equilibrium with solid SnS₂ from the Materials Project, solid Na₃In₃SnS₈ from Alexandria, solid MgS₂ (structure by analogy) and solid Na₂MgSn₂S₆ from Alexandria. Where the energy is below zero, the defect would form until it had moved the Fermi level. These energies put the crystal 79 meV per atom above its competing phases of other formulas, so it is taken as level with them, which narrows the chemical potentials' range or fixes them.", "At a charge of 0 the defect can capture an electron from the conduction-band bottom, which frees 2.36 eV. Its luminescence isn't settled, since its levels aren't, so these numbers are only for information. The atoms then move, by 11.4 amu^½ Å in mass-weighted distance, and give 0.77 eV to phonons, so the emission peaks at 1.59 eV. Of that relaxation, 0.18 eV is the correction for the cell's size, mostly for the ions' polarisation beyond it. The motion and its forces are only those within the cell. By the forces that set off that motion, the phonons' mean energy is 24 meV, and so the Huang–Rhys factor is 32. That makes the band 0.32 eV wide at half its height in the cold, and 0.48 eV at 300 K. The two states' parabolas cross 0.83 eV up, which is the classical barrier to capture without light. Any error in HSE06's gap passes into these energies.", "At a charge of +1 at least one starting structure didn't settle, or rearranged the whole cell, and is left out.", "These further numbers aren't settled. A state at a charge of +1 isn't counted, since the whole cell rearranged. If it is counted, then by r²SCAN+rVV10's own states, at +1 and −1, without the trapped one, (+1/−1) lies 0.73 eV above the valence-band top.", "The remaining notes are on the crystal's structure and ground state.", "The crystal lies 81 meV per atom above another structure of this formula, one from our own calculations in space group P2/m."]}, "run_times": {"this_property": ["Our DFT code, r²SCAN single point, 2 runs (7 atoms): 8 s (4×4×4 k-mesh) and 12 s (192 k-points) on 4 vCPUs (Intel Xeon).", "Our DFT code, r²SCAN single point with band energies, 3 runs (7 atoms): from 6 s (4×4×4 k-mesh, bands at 3 k-points) to 17 s (4×4×4 k-mesh, bands at 75 k-points) on 4 vCPUs (Intel Xeon), summing to 31 s.", "Our DFT code, HSE06 single point with band energies (7 atoms, 4×4×4 k-mesh, bands at 2 k-points): 33 s on 16 vCPUs (Intel Xeon).", "Our DFT code, r²SCAN DFPT Γ-point phonons, permittivity and Born charges with their ground state (7 atoms, 75 k-points, further k-points of its own for the field's response): 21 s on 16 vCPUs (Intel Xeon).", "pydefect, finite-size charge corrections, 14 runs: 2 to 4 s each on 4 vCPUs, summing to 39 s.", "Its runs, timed or not, include those on the perfect crystal, and any on an element, but not those behind its hull of competing phases."]}}